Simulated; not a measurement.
{"material": "amorphous Sb₅₄Si₁₄Se₃₂", "family": "selector and phase-change alloys", "design": {"base": "Sb", "second": "Se", "second_percent": 32, "third": "Si", "third_percent": 14, "fourth": null, "fourth_percent": 0}, "nominal_atomic_percent": {"Sb": 54.0, "Se": 32.0, "Si": 14.0}, "method": "One cell of this glass, which learned potentials quenched from the melt and DFT then relaxed. One cell's values scatter about the glass's. The melts were cooled under a load, which was chosen to bring six trial glasses near their measured densities. So fast a quench leaves more disorder than a real glass has, and the composition may really crystallise or unmix. VASP then calculated the cells in r²SCAN+rVV10 at one k-point, without spin. A cell counts as relaxed if no force is over 0.15 eV/Å. A learned potential proposes how the ions follow a strain or a field, and directions in which it slides are pinned. That can leave one cell's modulus a fifth too high. The moduli are Voigt's averages, an upper bound. Neighbours are counted within 0.4 Å of the sum of their covalent radii but not across four-membered rings, and their means are over the atoms. The mean bond length averages each kind of bond's median. The formation energy is from the elements' crystals and molecules, whose runs had their own cutoff and k-meshes, with no correction. The electrons' responses are plain r²SCAN's. The spectrum is of independent electrons on a finer mesh, with the empty bands raised by HSE06's shift. Tauc's line is fitted where α is 100,000 to 400,000 per cm. The index is at 1550 nm, from that spectrum alone. The index leaves out the defects' absorption, below the Tauc gap or under 0.25 eV in r²SCAN. A nearly gapless cell's index can be a fifth from the others'.", "check_against_measurements": {"summary": "Against measurements on chalcogenide films and glasses, this method's mean error, and its root-mean-square error in a change, were: density 3% low and 4% (32 cases, and 1 with no value); Young's modulus 14% low and 20% (32 cases); index 7% high and 11% (18 cases); dielectric constant κ 4% high and 24% (8 cases, and 2 with no value); Tauc gap 22% low and 29% (27 cases). Over amorphous materials of all sorts, they were 1% high and 2% for 50 bond lengths, and 1% high and 13% for 53 coordination numbers. Between like materials the Tauc gap did no better than predicting no change. There were too few cases to judge dielectric constant κ. No formation energy or thermal conductivity was compared.", "properties": {"density": {"bar": "met", "least_change_taken_as_resolved": "10%"}, "Young's modulus": {"bar": "missed, with an error in a change of 20%, against a bar of 13% and 44% for predicting no change", "least_change_taken_as_resolved": "22%"}, "refractive index": {"bar": "missed, with an error in a change of 11%, against a bar of 3.5% and 22% for predicting no change", "least_change_taken_as_resolved": "13%"}, "mean bond length": {"bar": "missed, with an error in a change of 2.7% among films, against a bar of 2% and 22% for predicting no change", "least_change_taken_as_resolved": "4%"}, "mean coordination number": {"bar": "missed, with an error in a change of 13% (15% among films), against a bar of 10% and 69% for predicting no change", "least_change_taken_as_resolved": "17%"}}, "failed": {"Tauc gap, between like materials": "an error in a change of 29%, against a bar of 9% and 24% for predicting no change"}}, "caution": "Some of these results are doubtful; see the notes after them.", "atoms_in_the_cell": {"Sb": 54, "Se": 32, "Si": 14}, "density_g_per_cm3": 5.02, "youngs_modulus_gpa": 21.475, "mean_coordination": 2.9, "mean_bond_length_angstrom": 2.664, "formation_energy_ev_per_atom": -0.082, "refractive_index": 4.182, "tauc_gap_ev": 0.614, "bulk_modulus_gpa": 18.936, "shear_modulus_gpa": 8.191, "hse06_gap_between_levels_at_gamma_ev": 0.75, "failures": ["It gave no response to a field. Its Born charges missed their sum rule by over 0.1 e an atom, as a stalled run's can, and it is left out."], "structure_from_the_learned_potential": {"cubic_cell_side_angstrom": 14.569, "positions_angstrom": {"Sb": [[1.064, 0.306, 11.345], [2.0, 14.187, 7.262], [5.817, 5.505, 11.978], [1.536, 6.164, 6.518], [5.16, 0.107, 8.761], [5.8, 0.566, 5.299], [1.709, 2.852, 4.079], [14.391, 0.712, 8.757], [3.892, 13.992, 11.204], [5.81, 6.731, 1.387], [11.38, 2.844, 9.392], [2.469, 3.425, 6.779], [14.391, 5.407, 2.886], [6.08, 4.945, 4.844], [1.687, 12.883, 3.217], [14.484, 13.217, 5.481], [8.286, 3.618, 3.666], [7.9, 3.478, 13.767], [6.729, 2.157, 10.159], [13.599, 4.769, 5.916], [4.076, 1.184, 1.096], [14.042, 3.568, 8.554], [8.142, 12.904, 6.495], [4.029, 4.946, 2.83], [3.356, 0.55, 3.779], [7.681, 7.35, 5.743], [8.983, 0.413, 9.916], [11.984, 7.067, 2.335], [13.912, 1.186, 4.233], [1.445, 1.9, 0.09], [3.246, 3.103, 10.025], [3.984, 3.492, 12.802], [8.597, 1.139, 7.171], [6.97, 8.662, 3.295], [1.133, 6.72, 13.344], [4.514, 10.08, 3.99], [1.035, 4.767, 10.687], [11.463, 6.444, 7.022], [5.383, 3.04, 6.744], [8.379, 5.398, 1.407], [5.845, 1.326, 12.749], [1.673, 4.711, 0.769], [9.798, 0.033, 3.871], [11.432, 1.229, 6.973], [7.258, 1.077, 2.846], [2.526, 7.072, 9.697], [14.423, 14.557, 1.696], [11.255, 2.584, 4.398], [7.253, 12.706, 9.274], [9.578, 4.464, 7.874], [4.847, 5.379, 9.225], [3.735, 7.46, 12.313], [2.075, 6.963, 3.797], [12.227, 3.078, 12.893]], "Se": [[4.592, 11.674, 6.104], [13.725, 9.214, 11.32], [7.085, 12.65, 14.011], [8.666, 6.336, 9.459], [2.529, 10.52, 12.252], [10.399, 10.538, 3.449], [8.553, 9.731, 6.671], [1.75, 8.585, 0.619], [7.361, 9.605, 11.822], [14.24, 11.664, 14.259], [12.515, 9.397, 5.979], [9.871, 3.848, 12.119], [5.779, 12.363, 2.98], [12.482, 6.294, 9.896], [11.865, 2.985, 0.994], [10.717, 12.39, 6.86], [4.33, 8.11, 6.311], [4.758, 10.12, 9.415], [8.72, 1.134, 0.012], [10.473, 9.451, 9.483], [11.017, 13.741, 1.716], [9.943, 6.513, 4.689], [10.217, 7.278, 12.603], [1.428, 10.141, 7.555], [4.93, 10.01, 0.255], [12.03, 0.489, 12.985], [12.611, 8.4, 0.17], [8.698, 9.391, 0.498], [10.738, 11.174, 12.76], [12.426, 12.541, 9.926], [14.285, 10.274, 3.034], [3.424, 13.363, 0.175]], "Si": [[3.727, 9.982, 7.348], [0.067, 12.595, 10.511], [11.885, 10.529, 10.899], [9.387, 9.347, 12.89], [5.297, 12.216, 0.804], [6.986, 10.367, 13.926], [3.275, 11.592, 10.355], [10.559, 7.297, 10.332], [14.349, 9.66, 0.831], [12.31, 9.285, 3.689], [0.314, 11.0, 12.159], [10.473, 10.449, 5.743], [10.951, 0.981, 0.369], [1.583, 12.07, 8.796]]}}, "structure_relaxed_by_dft": {"cubic_cell_side_angstrom": 14.645, "positions_angstrom": {"Sb": [[1.064, 0.312, 11.323], [1.86, 14.291, 7.335], [5.736, 5.729, 11.983], [1.472, 6.165, 6.528], [5.246, 0.232, 8.974], [5.841, 0.535, 5.363], [1.664, 2.758, 4.129], [14.329, 0.803, 8.804], [3.895, 14.011, 11.331], [5.815, 6.673, 1.432], [11.307, 2.922, 9.814], [2.408, 3.414, 6.859], [14.532, 5.365, 2.841], [6.079, 4.938, 4.985], [1.733, 12.882, 3.287], [14.537, 13.242, 5.504], [8.229, 3.587, 3.694], [8.215, 3.61, 13.553], [6.88, 2.184, 10.442], [13.633, 4.724, 5.932], [4.162, 1.105, 1.154], [13.887, 3.684, 8.722], [8.101, 13.001, 6.568], [4.149, 4.792, 2.877], [3.388, 0.493, 3.858], [7.678, 7.443, 5.79], [9.036, 0.28, 10.046], [12.111, 7.047, 2.464], [13.925, 1.1, 4.198], [1.564, 1.816, 0.107], [3.189, 3.162, 10.141], [4.028, 3.655, 12.932], [8.598, 1.15, 7.332], [6.894, 8.675, 3.298], [0.949, 6.681, 13.434], [4.403, 10.058, 4.019], [0.939, 4.792, 10.775], [11.53, 6.513, 6.949], [5.3, 2.984, 6.865], [8.337, 5.273, 1.351], [6.066, 1.651, 13.156], [1.895, 4.67, 0.693], [9.873, 14.584, 3.758], [11.38, 1.542, 6.911], [7.276, 1.019, 2.855], [2.338, 7.16, 9.81], [14.592, 14.559, 1.683], [11.219, 2.528, 4.233], [7.22, 12.742, 9.34], [9.793, 4.398, 7.907], [4.695, 5.494, 9.261], [3.544, 7.568, 12.422], [2.158, 6.848, 3.803], [13.322, 2.721, 13.054]], "Se": [[4.523, 11.723, 6.103], [13.737, 9.318, 11.348], [7.133, 12.665, 14.199], [8.787, 6.486, 9.31], [2.47, 10.68, 12.335], [10.423, 10.584, 3.473], [8.599, 9.777, 6.713], [1.616, 8.577, 0.568], [7.342, 9.665, 11.879], [14.207, 11.685, 14.359], [12.535, 9.502, 6.033], [11.449, 4.228, 12.171], [5.783, 12.344, 3.066], [12.671, 6.693, 9.543], [12.444, 2.81, 0.923], [10.698, 12.531, 6.872], [4.228, 8.188, 6.303], [4.638, 10.149, 9.445], [8.981, 1.358, 0.038], [10.495, 9.675, 9.467], [11.122, 13.805, 1.584], [9.805, 6.496, 4.621], [10.365, 7.335, 12.465], [1.307, 10.243, 7.543], [4.929, 10.026, 0.261], [12.209, 0.343, 12.936], [12.523, 8.404, 0.273], [8.702, 9.263, 0.427], [10.728, 11.186, 12.847], [12.424, 12.681, 9.997], [14.287, 10.365, 3.039], [3.441, 13.374, 0.264]], "Si": [[3.618, 10.056, 7.371], [14.622, 12.691, 10.605], [11.893, 10.651, 10.961], [9.394, 9.331, 12.887], [5.312, 12.217, 0.88], [7.002, 10.381, 14.021], [3.196, 11.694, 10.368], [10.643, 7.474, 10.177], [14.307, 9.671, 0.849], [12.341, 9.35, 3.748], [0.236, 11.082, 12.251], [10.494, 10.562, 5.778], [11.208, 0.995, 0.229], [1.472, 12.134, 8.855]]}}, "notes_on_the_results": {"known_limit": "A later test found that the cells of amorphous Sb₅₄Si₁₄Se₃₂ have partly unmixed. On average, Sb is 81% of the atoms in a cell's richer half and 29% in the other, where a random mix would give about 62% and 46%. The means over the cells may therefore depend on their size, and needn't be a uniform film's."}, "run_times": ["melt and quench on a learned NEP in LAMMPS, and an anneal on PET-MAD-S 1.6, 6 runs (100 atoms): 999 to 1,168 s each on 4 vCPUs (AMD EPYC).", "r²SCAN+rVV10 relaxation in VASP, 6 runs (100 atoms): 530 to 1,325 s each on 16 vCPUs (AMD EPYC, Intel Xeon).", "r²SCAN response to a field in VASP, with no result, 3 runs: 91 to 6,946 s each on 16 vCPUs (AMD EPYC, Intel Xeon).", "r²SCAN+rVV10 elastic constants in VASP, 6 runs (100 atoms): 570 to 1,679 s each on 16 vCPUs (AMD EPYC).", "HSE06 levels in VASP, 4 runs (100 atoms): 157 to 225 s each on 16 vCPUs (AMD EPYC, Intel Xeon).", "r²SCAN optical spectrum in VASP, 4 runs (100 atoms): 571 to 597 s each on 16 vCPUs (AMD EPYC).", "r²SCAN response to a field in VASP (100 atoms): 7,701 s on 16 vCPUs (Intel Xeon)."]}